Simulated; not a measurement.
{"title": "SiCl₂(g) + Cl* → SiCl₃*, at a surface Si atom on Cl-covered Si(110)", "sort": "insertion in a surface bond", "process": "epitaxy on Si from the vapour, or its doping, pretreatment or contamination", "equation": "SiCl₂(g) + Cl* → SiCl₃*", "surface": "Cl-covered Si(110): unreconstructed. Each dangling bond bears Cl. That layer is crowded, so taking an atom from it also relieves strain. The site is a surface Si atom. In the equation, * marks a group on the surface.", "molecules": ["dichlorosilylene"], "series": [{"series": "insertion in a surface bond, as the face changes (reaction: SiCl₂(g) + Cl* → SiCl₃*; crystal: Si; cover of the other sites: Cl)", "what_changes": "the face", "here": "(110), at a surface Si atom"}, {"series": "insertion in a surface bond, as the reaction changes (crystal: Si; face: (110); cover of the other sites: Cl; at a surface Si atom)", "what_changes": "the reaction", "here": "SiCl₂(g) + Cl* → SiCl₃*"}, {"series": "insertion in a surface bond, as the crystal changes (reaction: SiCl₂(g) + Cl* → SiCl₃*; face: (110); cover of the other sites: Cl)", "what_changes": "the crystal", "here": "Si, at a surface Si atom"}], "method": {"slab": "The slab has 5 atomic layers, and was built at the bulk's r²SCAN+rVV10 lattice constants. Its lowest layer is held, as is the underside's ending of H. The top's reconstruction and cover were chosen, and weren't tested against others. For this record DFT relaxed all but the 24 held atoms of the slab's 84 (Si₆₀H₁₂Cl₁₂), in a periodic cell of 11.53 by 10.87 Å at 90° (1.25 nm²) that is 27.5 Å high.", "dft": "Plane-wave PAW DFT in our DFT code, with a cutoff of 510 eV (around which the plane waves fade out), a 2×2 mesh of k-points shifted from Γ by 0.5 and 0.5 of a step, Gaussian smearing of 0.02 eV and a dipole correction. Each gas is one molecule in a box, at the same cutoff. Structures were converged on r²SCAN+rVV10's own forces, to 0.03 eV/Å unless a doubt says otherwise, by our optimiser, in which a learned potential only chooses the next point. Each energy is then a single point with a search for lower electronic states, magnetic ones included. The values in HSE06-D3(BJ), rev-vdW-DF2, RPBE and ωB97M-V are such single points on r²SCAN+rVV10's structures, and not those methods' own minima or saddles. RPBE has no dispersion term, so can put a state that dispersion binds, as it does a large adsorbed molecule, far too high.", "search": "Paths were searched with the potential PET-MAD (PET-MAD-S 1.6, learned from r²SCAN without spin), with D3(BJ) added. From 1 choice of reacting atoms it relaxed 100 poses with the bonds half made, tried to climb from 8 of them to saddles, and drove the bonds from 10 other starts, and found 11 paths, repeats included. 2 of the lowest paths were then tried in DFT. The record gives one that runs downhill from the gas if there is one, and otherwise the lowest, preferring those without side reactions. Each saddle has a negative curvature in DFT, and was followed down on both sides. A lower path, or another reaction altogether, may exist. Any barrier between the gas and the path's start wasn't searched for in DFT.", "clusters": "A value “on a cluster” is the slab's in ωB97M-V, plus the named method's less ωB97M-V's on H9Cl3Si5, which is cut from each structure around the reacting atoms, with H on its 9 cut bonds. A gas is its own cluster. Those runs are our DFT code's, all-electron and scalar-relativistic, with the functionals in x2c-TZVPPall with added diffuse functions, and with no counterpoise correction. CCSD(T) is on restricted Hartree–Fock orbitals, with a frozen core and frozen natural orbitals, in x2c-TZVPPall, and MP2 adds the step to x2c-QZVPPall with diffuse functions, without extrapolating. Whatever the cluster leaves out, such as most of a molecule's binding by dispersion, stays the hybrid's. As a test of the cut, the change from r²SCAN+rVV10 to ωB97M-V in the barrier differs by 0.08 eV between cluster and slab, or 7% of that value.", "zero_point_terms": "They are harmonic, from the vibrations of 8 atoms at and around the reacting bonds, with all the others held. Each is for r²SCAN+rVV10's own states, and needn't suit a method whose value is between others.", "warnings": "The optimiser's points go through the program's interface for dynamics, which can warn of a trajectory's energy whenever the search jumps to an unrelated structure. A real change of electronic state at a given structure shows against its single point, and is then listed as a doubt."}, "known_errors": ["This sort of step hasn't been checked against measurements. Where 17 of our saddles' energies from the gas were set against experiments, mostly for small molecules on silicon and metals, r²SCAN+rVV10 was off by 0.38 eV on average (70% of their mean size), and too low in 16. On the same structures the error was 0.30 eV (55%) in rev-vdW-DF2, 0.28 eV (51%) in RPBE.", "In 94 random steps of this kind, a second search with two to four times the tries found a path more than 0.1 eV lower, or one with no barrier, in 6, where barriers averaged 1.0 eV. Six slower ones hadn't ended, and neither search can find a mechanism that wasn't among its routes.", "On our structures, mostly of non-metals, VASP's single points repeated 133 of r²SCAN+rVV10's barriers to 0.008 eV on average (1% of their mean size), and 159 reaction energies to 0.012 eV (1%). A finer k-mesh moved such values by under 0.01 eV on average (under 1%), and by 0.17 eV at most.", "Energies are electronic ones, extrapolated to no smearing, with no zero-point, thermal or entropy terms and no spin–orbit coupling. They hold for this slab and coverage, and the slab's size wasn't varied for this case."], "reacting_bonds": {"site_and_mechanism": "the Si atom enters the Si–Cl bond", "bonds_to_form": ["Si85–Si5", "Si85–Cl83"], "bonds_to_break": ["Si5–Cl83"]}, "outcome": "One saddle was found on the path.", "values": [{"quantity": "barrier", "definition": "The energy of the saddle less that of the path's start.", "eV": {"r²SCAN+rVV10": 1.17, "CCSD(T) on a cluster": 1.41, "HSE06-D3(BJ)": 1.25, "rev-vdW-DF2": 1.19, "RPBE": 1.74, "ωB97M-V": 1.47}, "agreement": "The slab's 4 methods with dispersion span 0.30 eV, or 26% of r²SCAN+rVV10's value.", "zero_point_term_to_add_eV": {"r²SCAN+rVV10": 0.01}}, {"quantity": "saddle's energy from the gas", "definition": "The energy of the saddle less that of the reactants apart. It's negative where the saddle lies below the gas's level.", "eV": {"r²SCAN+rVV10": 0.83, "CCSD(T) on a cluster": 1.05, "HSE06-D3(BJ)": 0.81, "rev-vdW-DF2": 0.86, "RPBE": 1.91, "ωB97M-V": 1.09}, "agreement": "The slab's 4 methods with dispersion agree on the sign, and span 0.28 eV, or 34% of r²SCAN+rVV10's value. RPBE, without dispersion, has the same sign as r²SCAN+rVV10.", "zero_point_term_to_add_eV": {"r²SCAN+rVV10": 0.02}}, {"quantity": "reverse barrier", "definition": "The energy of the saddle less that of the path's end.", "eV": {"r²SCAN+rVV10": 1.79, "CCSD(T) on a cluster": 1.98, "HSE06-D3(BJ)": 1.74, "rev-vdW-DF2": 1.63, "RPBE": 1.71, "ωB97M-V": 1.86}, "agreement": "The slab's 4 methods with dispersion span 0.23 eV, or 13% of r²SCAN+rVV10's value.", "zero_point_term_to_add_eV": {"r²SCAN+rVV10": -0.03}}, {"quantity": "largest rise", "definition": "Each method's own largest rise from one state to a later one, between the reactants and the products, among the states that it calculated. In r²SCAN+rVV10 it's from the path's start to the saddle.", "eV": {"r²SCAN+rVV10": 1.17, "CCSD(T) on a cluster": 1.41, "HSE06-D3(BJ)": 1.25, "rev-vdW-DF2": 1.19, "RPBE": 1.91, "ωB97M-V": 1.47}, "agreement": "The slab's 4 methods with dispersion span 0.30 eV, or 26% of r²SCAN+rVV10's value.", "zero_point_term_to_add_eV": {"r²SCAN+rVV10": 0.01}}, {"quantity": "adsorption energy", "definition": "The energy of the path's start less that of the reactants apart. It's negative where the gas binds, before it reacts. Only places near the reacting sites were searched.", "eV": {"r²SCAN+rVV10": -0.34, "CCSD(T) on a cluster": -0.36, "HSE06-D3(BJ)": -0.43, "rev-vdW-DF2": -0.33, "RPBE": 0.16, "ωB97M-V": -0.38}, "agreement": "The slab's 4 methods with dispersion agree on the sign, and span 0.10 eV, or 29% of r²SCAN+rVV10's value. RPBE, without dispersion, has the opposite sign to r²SCAN+rVV10.", "zero_point_term_to_add_eV": {"r²SCAN+rVV10": 0.01}}, {"quantity": "reaction energy", "definition": "The energy of the path's end less that of the reactants apart. It's negative where the step releases energy. The product is the minimum in which this path ends, and may not be the lowest.", "eV": {"r²SCAN+rVV10": -0.96, "CCSD(T) on a cluster": -0.92, "HSE06-D3(BJ)": -0.93, "rev-vdW-DF2": -0.77, "RPBE": 0.19, "ωB97M-V": -0.77}, "agreement": "The slab's 4 methods with dispersion agree on the sign, and span 0.19 eV, or 20% of r²SCAN+rVV10's value. RPBE, without dispersion, has the opposite sign to r²SCAN+rVV10.", "zero_point_term_to_add_eV": {"r²SCAN+rVV10": 0.05}}], "rate_constants": {"about": "log₁₀ of rates in s⁻¹ over one saddle at one site, by harmonic transition-state theory. Each takes its method's energies, and r²SCAN+rVV10's quantum vibrations of the atoms that the zero-point terms cover, with those under 50 cm⁻¹ raised to that. The spread is that of the methods with dispersion. It isn't the whole error, since tunnelling, other paths, anharmonic motion and the other atoms' entropy are left out. None is given where a barrier is too low for the theory, or from a molecule that the method binds by under 3kT. They haven't been checked against measurements, and aren't rates of growth or etching.", "tables": [{"of": "From the gas over the saddle. It's for a free site and an ideal gas at 1 Torr, and holds while adsorbed molecules mostly desorb again. None is given where they would mostly fill the site.", "rates": [{"celsius": 400, "log10_per_second": {"r²SCAN+rVV10": -6.0, "CCSD(T) on a cluster": -7.7, "HSE06-D3(BJ)": -5.9, "rev-vdW-DF2": -6.3, "RPBE": -14.1, "ωB97M-V": -7.9}, "spread_in_decades": 2.0}, {"celsius": 600, "log10_per_second": {"r²SCAN+rVV10": -4.4, "CCSD(T) on a cluster": -5.7, "HSE06-D3(BJ)": -4.3, "rev-vdW-DF2": -4.6, "RPBE": -10.6, "ωB97M-V": -5.8}, "spread_in_decades": 1.5}, {"celsius": 800, "log10_per_second": {"r²SCAN+rVV10": -3.3, "CCSD(T) on a cluster": -4.3, "HSE06-D3(BJ)": -3.2, "rev-vdW-DF2": -3.4, "RPBE": -8.4, "ωB97M-V": -4.5}, "spread_in_decades": 1.3}, {"celsius": 1000, "log10_per_second": {"r²SCAN+rVV10": -2.5, "CCSD(T) on a cluster": -3.4, "HSE06-D3(BJ)": -2.5, "rev-vdW-DF2": -2.7, "RPBE": -6.8, "ωB97M-V": -3.5}, "spread_in_decades": 1.0}]}, {"of": "From the path's start over the saddle. The molecule can desorb instead, so this doesn't rank gases by how readily they react.", "rates": [{"celsius": 400, "log10_per_second": {"r²SCAN+rVV10": 2.4, "CCSD(T) on a cluster": 0.6, "HSE06-D3(BJ)": 1.9, "rev-vdW-DF2": 2.3, "RPBE": null, "ωB97M-V": 0.2}, "spread_in_decades": 2.2}, {"celsius": 600, "log10_per_second": {"r²SCAN+rVV10": 4.4, "CCSD(T) on a cluster": 3.0, "HSE06-D3(BJ)": 4.0, "rev-vdW-DF2": 4.3, "RPBE": null, "ωB97M-V": 2.7}, "spread_in_decades": 1.7}, {"celsius": 800, "log10_per_second": {"r²SCAN+rVV10": 5.7, "CCSD(T) on a cluster": 4.5, "HSE06-D3(BJ)": 5.3, "rev-vdW-DF2": 5.6, "RPBE": null, "ωB97M-V": 4.3}, "spread_in_decades": 1.4}, {"celsius": 1000, "log10_per_second": {"r²SCAN+rVV10": null, "CCSD(T) on a cluster": 5.6, "HSE06-D3(BJ)": 6.2, "rev-vdW-DF2": null, "RPBE": null, "ωB97M-V": 5.4}}]}, {"of": "Backwards from the path's end over the saddle.", "rates": [{"celsius": 400, "log10_per_second": {"r²SCAN+rVV10": -0.2, "CCSD(T) on a cluster": -1.6, "HSE06-D3(BJ)": 0.1, "rev-vdW-DF2": 1.0, "RPBE": 0.3, "ωB97M-V": -0.7}, "spread_in_decades": 2.6}, {"celsius": 600, "log10_per_second": {"r²SCAN+rVV10": 2.9, "CCSD(T) on a cluster": 1.7, "HSE06-D3(BJ)": 3.1, "rev-vdW-DF2": 3.8, "RPBE": 3.3, "ωB97M-V": 2.4}, "spread_in_decades": 2.1}, {"celsius": 800, "log10_per_second": {"r²SCAN+rVV10": 4.8, "CCSD(T) on a cluster": 3.9, "HSE06-D3(BJ)": 5.0, "rev-vdW-DF2": 5.5, "RPBE": 5.1, "ωB97M-V": 4.4}, "spread_in_decades": 1.6}, {"celsius": 1000, "log10_per_second": {"r²SCAN+rVV10": 6.1, "CCSD(T) on a cluster": 5.3, "HSE06-D3(BJ)": 6.2, "rev-vdW-DF2": 6.7, "RPBE": 6.4, "ωB97M-V": 5.8}, "spread_in_decades": 1.4}]}]}, "states": {"about": "All of these are r²SCAN+rVV10's, unless a key names another method. An atom's number is its place in the cell, and a bonded neighbour is any atom within about 1.3 times the sum of the covalent radii, which at a saddle can be a mere contact. Energies count from the surface before the step, with any arriving gas far away. An imaginary wavenumber is from DFT's curvature along a direction that the optimiser's model gave, so its size is a lower limit. Bader's charges are left out where their basins were doubtful, and on a slab with covalent bonds between like atoms, where their signs can mislead. Löwdin's are on another scale, and are too positive by the electrons that their orbitals miss, as their mean shows. A slab's gap and edges are those of the whole thin slab at its k-points, surface states and underside included, so they aren't the material's own. Those points omit Γ, so they can overstate even the slab's gap, and serve only to compare states. Where a molecule has no bound empty level, its LUMO is a state of its box. The dipole is the whole cell's, and is positive where its positive end is on top.", "in_order": [{"state": "the surface before the step", "is": "a minimum", "lengths_Å": {"Si5–Cl83": 2.05}, "bonded_neighbours_Å": {"Si5": "Cl83 2.05, Si3 2.32, Si2 2.32, Si17 2.34", "Cl83": "Si5 2.05"}, "loewdin_charges_e": {"Si5": 0.34, "Cl83": -0.18, "mean of all atoms": 0.05}, "gap_eV": {"r²SCAN+rVV10": 2.05, "HSE06-D3(BJ)": 2.49}, "band_edges_from_the_vacuum_eV": {"r²SCAN+rVV10": {"highest_filled": -6.44, "lowest_empty": -4.39}, "HSE06-D3(BJ)": {"highest_filled": -6.77, "lowest_empty": -4.28}}, "dipole_e_Å": -0.85}, {"state": "the arriving gas", "is": "a molecule of SiCl₂", "bonded_neighbours_Å": {"Si85": "Cl86 2.08, Cl87 2.08"}, "loewdin_charges_e": {"Si85": 0.6, "mean of all atoms": 0.06}, "homo_lumo_gap_eV": {"r²SCAN+rVV10": 3.3, "HSE06-D3(BJ)": 4.12}}, {"state": "the path's start", "is": "a minimum", "energy_eV": -0.34, "lengths_Å": {"Si85–Si5": 4.75, "Si85–Cl83": 3.22, "Si5–Cl83": 2.06}, "bonded_neighbours_Å": {"Si5": "Cl83 2.06, Si3 2.32, Si2 2.32, Si17 2.34", "Cl83": "Si5 2.06", "Si85": "Cl87 2.09, Cl86 2.09"}, "loewdin_charges_e": {"Si5": 0.33, "Cl83": -0.16, "Si85": 0.56, "mean of all atoms": 0.05}, "gap_eV": {"r²SCAN+rVV10": 2.05, "HSE06-D3(BJ)": 2.49}, "dipole_e_Å": -1.02}, {"state": "the saddle", "is": "a saddle", "energy_eV": 0.83, "lengths_Å": {"Si85–Si5": 2.52, "Si85–Cl83": 2.18, "Si5–Cl83": 2.47}, "angles_deg": {"Cl83–Si5–Si85": 52, "Si5–Cl83–Si85": 65}, "imaginary_wavenumber_per_cm": 157, "bonded_neighbours_Å": {"Si5": "Si2 2.32, Si3 2.32, Si85 2.52, Si17 2.58, Cl83 2.47", "Cl83": "Si85 2.18, Si5 2.47", "Si85": "Cl86 2.06, Cl87 2.06, Cl83 2.18, Si5 2.52"}, "loewdin_charges_e": {"Si5": 0.21, "Cl83": -0.11, "Si85": 0.73, "mean of all atoms": 0.05}, "gap_eV": {"r²SCAN+rVV10": 1.62, "HSE06-D3(BJ)": 2.07}, "dipole_e_Å": -0.86}, {"state": "the path's end", "is": "a minimum", "energy_eV": -0.96, "lengths_Å": {"Si85–Si5": 2.56, "Si85–Cl83": 2.04, "Si5–Cl83": 4.05}, "bonded_neighbours_Å": {"Si5": "Si3 2.35, Si2 2.35, Si17 2.46, Si85 2.56", "Cl83": "Si85 2.04", "Si85": "Cl86 2.04, Cl87 2.04, Cl83 2.04, Si5 2.56"}, "loewdin_charges_e": {"Si5": -0.01, "Cl83": -0.18, "Si85": 0.92, "mean of all atoms": 0.05}, "gap_eV": {"r²SCAN+rVV10": 2.02, "HSE06-D3(BJ)": 2.45}, "dipole_e_Å": -0.87}]}, "structures": {"about": "Positions in Å of the reacting groups and the atoms that hold them, with the vacuum along +z. The slab is periodic in its plane, so two bonded atoms may be printed a cell apart. The minima and saddles are r²SCAN+rVV10's.", "the path's start": "Si2 3.84 1.38 14.78; Si3 7.69 1.38 14.78; Si5 5.77 2.66 14.80; Si17 5.77 4.09 12.95; Cl83 5.77 3.40 16.73; Si85 5.78 1.67 19.45; Cl86 7.40 2.91 19.89; Cl87 4.16 2.92 19.90", "the saddle": "Si2 3.77 1.31 14.68; Si3 7.76 1.31 14.68; Si5 5.76 2.35 15.27; Si17 5.76 3.95 13.25; Cl83 5.76 3.81 17.26; Si85 5.76 1.68 17.70; Cl86 7.36 1.45 18.98; Cl87 4.17 1.44 18.98", "the path's end": "Si2 3.91 1.41 14.80; Si3 7.62 1.41 14.81; Si5 5.77 2.79 15.25; Si17 5.77 4.04 13.14; Cl83 5.76 4.98 18.66; Si85 5.77 3.14 17.79; Cl86 7.37 2.21 18.63; Cl87 4.17 2.19 18.63"}, "run_times": ["relaxations with the learned potential PET-MAD and D3(BJ) (84 atoms): 43 s on 8 vCPUs (AMD EPYC).", "search for the step's paths with the learned potential PET-MAD and D3(BJ) (87 atoms): 1,974 s on 16 vCPUs (AMD EPYC).", "r²SCAN+rVV10 relaxation in our DFT code, with the learned potential PET-MAD choosing the steps, 3 runs (84 to 87 atoms): 34 to 71 s each on 16 vCPUs (AMD EPYC).", "r²SCAN+rVV10 single point in our DFT code, with a search for lower electronic states, 6 runs (84 to 87 atoms): 54 to 180 s each on 16 vCPUs (AMD EPYC, Intel Xeon).", "r²SCAN+rVV10 relaxation of a molecule in our DFT code, with the learned potential PET-MAD choosing the steps (3 atoms): 15 s on 8 vCPUs (AMD EPYC).", "r²SCAN+rVV10 single point of a molecule in our DFT code, with a search for lower electronic states (3 atoms): 24 s on 8 vCPUs (AMD EPYC).", "r²SCAN+rVV10 search for saddles and their ends in our DFT code, with the learned potential PET-MAD choosing the steps (87 atoms): 577 s on 16 vCPUs (AMD EPYC).", "rev-vdW-DF2 single point of a molecule in our DFT code, with a search for lower electronic states (3 atoms): 11 s on 8 vCPUs (AMD EPYC).", "RPBE single point of a molecule in our DFT code, with a search for lower electronic states (3 atoms): 6 s on 8 vCPUs (AMD EPYC).", "HSE06-D3(BJ) single point of a molecule in our DFT code, with a search for lower electronic states (3 atoms): 16 s on 8 vCPUs (AMD EPYC).", "ωB97M-V single point of a molecule in our DFT code, with a search for lower electronic states (3 atoms): 31 s on 8 vCPUs (AMD EPYC).", "rev-vdW-DF2 single point in our DFT code, with a search for lower electronic states (84 atoms): 50 s on 16 vCPUs (AMD EPYC).", "RPBE single point in our DFT code, with a search for lower electronic states (84 atoms): 40 s on 16 vCPUs (AMD EPYC).", "HSE06-D3(BJ) single point in our DFT code, with a search for lower electronic states (84 atoms): 14 s on one H200.", "ωB97M-V single point in our DFT code, with a search for lower electronic states (84 atoms): 48 s on one H200.", "rev-vdW-DF2 single points on 3 structures in our DFT code, with a search for lower electronic states (87 atoms): 180 s on 16 vCPUs (AMD EPYC).", "RPBE single points on 3 structures in our DFT code, with a search for lower electronic states (87 atoms): 144 s on 16 vCPUs (AMD EPYC).", "HSE06-D3(BJ) single points on 3 structures in our DFT code, with a search for lower electronic states (87 atoms): 40 s on one H200.", "ωB97M-V single points on 3 structures in our DFT code, with a search for lower electronic states (87 atoms): 122 s on one H200.", "r²SCAN+rVV10 force constants by finite differences in our DFT code, 4 runs (84 to 87 atoms): 261 to 513 s each on 16 vCPUs (AMD EPYC).", "r²SCAN+rVV10 force constants by finite differences in our DFT code (3 atoms): 42 s on 8 vCPUs (AMD EPYC).", "single points of a molecule or a capped cluster in HSE06-D3(BJ), ωB97M-V, r²SCAN+rVV10, in a triple-zeta basis, in our DFT code, 5 runs (3 to 17 atoms): 6 to 26 s each on 8 vCPUs (AMD EPYC).", "CCSD(T) of a molecule or a capped cluster in a triple-zeta basis, with MP2 in a quadruple-zeta one, in our DFT code, 2 runs (3 to 14 atoms): 19 to 58 s each on 8 vCPUs (AMD EPYC, Intel Xeon).", "CCSD(T) of a molecule or a capped cluster in a triple-zeta basis, with MP2 in a quadruple-zeta one, in our DFT code, 3 runs (17 atoms): 86 to 108 s each on 16 vCPUs (AMD EPYC)."]}